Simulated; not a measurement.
{"formula": "PrZn2PN4", "space_group": "I-42m", "property": "effective masses", "method": {"name": "r²SCAN without spin–orbit coupling or phonons, as the bare bands' conductivity masses, averaged over each edge's carriers at 300 K", "program": "Our DFT code and BoltzTraP2 26.3.1", "known_error": "We have no test with 4f electrons in the core, and in our tests against HSE06 with spin–orbit coupling, r²SCAN's mean masses were 8% off for the electrons of 12 semiconductors and 13% off for the holes of nine, which were mostly too light."}, "notes": ["A carrier's mass is the harmonic mean over directions.", "The distance to the next band is the least at one k-point, among the states within 0.1 eV of the edge.", "Real 4f levels, which are left out, can lie within the gap, and then take the place of a band edge.", "Coordinates of k are in the reciprocal axes of the conventional cell.", "The remaining notes are on the crystal's structure and ground state.", "Pr is calculated as trivalent, with its 4f electrons held in the core, so their moment and levels are left out. Its PAW file is pslibrary's, regenerated with an added f projector that was set by agreement with VASP.", "The gap in r²SCAN is usually too narrow, but the 4f levels that are left out, above all Pr's and Tb's, can really lie inside a wide gap, and make the real one narrower still."], "values": {"electron_mass_mₑ": 0.32, "electron_masses_by_direction_mₑ": {"in the ab plane": 0.3, "along c": 0.39}, "electron_density_of_states_mass_mₑ": 0.32, "effective_density_of_conduction_states_at_300_K_per_cm3": 4.5e+18, "conduction_bottom_at": "Γ", "distance_to_the_next_conduction_band_eV": 1.01, "hole_mass_mₑ": 0.88, "hole_masses_by_direction_mₑ": {"in the ab plane": 0.9, "along c": 0.83}, "hole_density_of_states_mass_mₑ": 1.4, "effective_density_of_valence_states_at_300_K_per_cm3": 4.2e+19, "valence_top_at": "zone-boundary point k = (0.5, 0.5, 0)", "distance_to_the_next_valence_band_eV": 0.56}, "structure": {"cell": {"a": 5.224, "c": 6.896}, "sites": [["Pr", "2a", 0, 0, 0], ["Zn", "4d", 0, 0.5, 0.25], ["P", "2b", 0, 0, 0.5], ["N", "8i", 0.1849, 0.1849, 0.3638]], "relaxed_in": "r²SCAN", "starting_structure": "a calculated one from the Alexandria database"}, "ground_state": {"method": "r²SCAN", "program": "our DFT code", "energy_above_hull_meV_per_atom": 0, "magnetic_order_without_4f_moments": "none"}, "run_times": {"this_property": ["Our DFT code, r²SCAN single point with band energies, 4 runs (8 atoms, 5×5×5 k-mesh): from 9 s (bands at 46 k-points) to 16 s (bands at 259 k-points) on 4 vCPUs (Intel Xeon), summing to 51 s.", "Our DFT code, r²SCAN single point with band energies, 2 runs (8 atoms, 5×5×5 k-mesh, bands at 320 k-points): 4 to 8 s each on 16 vCPUs.", "BoltzTraP2, band interpolation and Boltzmann transport (8 atoms, 2 bands, 580 irreducible k-points): 24 s on 4 vCPUs (AMD EPYC).", "Together these used 8.2 vCPU-minutes."]}}